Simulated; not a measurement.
{"formula": "BaSrIr2Si2", "space_group": "P4mm", "property": "plasma frequency and Fermi velocity", "method": {"name": "r²SCAN+rVV10", "program": "The DFT code and BoltzTraP2 26.3.1", "known_error": "In our tests on 28 metals, its plasma frequencies missed the measured ones by 13% in the median and were mostly too high, most of all in the magnets Fe and FeSn, at 1.7 and 2.6 times the measured."}, "notes": ["BoltzTraP2 interpolated the bands from 135 irreducible k-points. The sums over the Fermi surface are at 300 K, without spin–orbit coupling. The plasma frequency is Drude's, unscreened. All electrons are taken to have one mean free path λ, which isn't calculated. Correlations that make electrons heavier are left out."], "structure": {"cell": {"a": 4.096, "c": 9.261}, "sites": [["Ba", "1a", 0, 0, 0], ["Sr", "1b", 0.5, 0.5, 0.3987], ["Ir", "2c", 0.5, 0, 0.6852], ["Si", "1a", 0, 0, 0.5532], ["Si", "1b", 0.5, 0.5, 0.817]], "relaxed_in": "r²SCAN+rVV10", "starting_structure": "a calculated one from the Open Quantum Materials Database"}, "values": {"plasma_frequency_eV": 2.88, "rms_fermi_velocity_1e5_m_per_s": 4.13, "resistivity_times_mean_free_path_1e-16_ohm_m2": 25.7, "lowest_plasma_frequency_eV": 2.62, "highest_plasma_frequency_eV": 3.33, "resistivity_times_mean_free_path_along_best_axis_1e-16_ohm_m2": 19.5, "resistivity_times_mean_free_path_along_worst_axis_1e-16_ohm_m2": 30.4}, "ground_state": {"method": "r²SCAN+rVV10", "program": "dft", "energy_above_hull_meV_per_atom": 0, "magnetic_order": "none"}, "notes_on_the_results": {"notes": ["The plasma frequency is 2.62 eV in the ab plane and 3.33 along c, with a root mean square of 2.88. On their own k-mesh, these sums have 0.48 states per eV and atom at the Fermi level.", "The resistivity times λ is 30.4 × 10⁻¹⁶ Ω m² in the ab plane and 19.5 along c, with a harmonic mean of 25.7."]}, "run_times": {"this_property": ["r²SCAN+rVV10 single point with band energies, 2 runs (6 atoms, 294 k-points): 20 s (bands at 60 k-points) and 29 s (bands at 135 k-points) on 4 vCPUs (AMD EPYC).", "r²SCAN+rVV10 single point with band energies (6 atoms, 294 k-points, bands at 320 k-points): 13 s on 16 vCPUs (AMD EPYC).", "BoltzTraP2, band interpolation and Boltzmann transport, 2 runs (6 atoms, 4 bands): 3 s (60 irreducible k-points) and 3 s (135 irreducible k-points) on 4 vCPUs (AMD EPYC).", "Together these used 7.1 vCPU-minutes."]}}